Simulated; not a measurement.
{"formula": "PdVO4", "space_group": "I4_1md", "property": "magnetic ground state among collinear orders", "method": {"name": "r²SCAN", "program": "dft", "known_error": "On oxides and halides that come out as metals without a U in our tests, it told rightly whether a magnet has a net moment or is an antiferromagnet in 25 of 44, and gave moments to 32 of 38 that have no magnetic order. Its competing phases and elements may have used one too. Put on one zero, their energies agreed within 0.13 meV per atom in nine of ten, but about one magnetic run in fifty ended in another state."}, "notes": ["The moments are spins alone, and a site's is that within a sphere whose radius is about 0.4 of its atom's shortest bond.", "A label such as O1 counts that element's sites, in the structure's order.", "Without a U, r²SCAN can turn an insulating oxide or halide with moments into a metal.", "r²SCAN can give a metal moments that are too large, or that the real one lacks, and can choose the wrong order."], "caution": "Some of these results are doubtful; see the notes after them.", "structure": {"cell": {"a": 6.403, "c": 5.997}, "sites": [["Pd", "4a", 0, 0, 0], ["V", "4a", 0, 0, 0.4981], ["O", "8b", 0, 0.303, 0.5091], ["O", "8b", 0, 0.3111, 0.9871]], "relaxed_in": "r²SCAN", "starting_structure": "a calculated one from the Alexandria database"}, "values": {"magnetic_order": "antiferromagnetic", "kind_of_order_is_decided_in_this_method": true, "net_moment_μB_per_formula_unit": 0.0, "site_moments_μB": {"Pd": [0.03, -0.03, 0.0], "V": [0.64, -0.64], "O1": [0.05, -0.05, 0.0], "O2": [0.04, -0.04]}, "list_of_orders": [{"order": "the ground state's order (spins opposed in 1/4 of the V–V pairs at 3.54 Å)", "energy_meV_per_magnetic_atom": -8.4}, {"order": "spins opposed in half of the V–V pairs at 3.54 Å", "energy_meV_per_magnetic_atom": -1.9}, {"order": "parallel spins (0.2 μB on Pd)", "energy_meV_per_magnetic_atom": 0}, {"order": "spins opposed in 3/4 of the V–V pairs at 3.54 Å", "energy_meV_per_magnetic_atom": 4.2}]}, "ground_state": {"method": "r²SCAN", "program": "dft", "energy_above_hull_meV_per_atom": 87}, "notes_on_the_results": {"notes": ["By their coarse meshes of k-points, the list's energies can be several meV off.", "Spins are opposed in 1/4 of the V–V pairs at 3.54 Å. The spins form (101) layers 1.1 to 3.3 Å apart, two up and two down.", "This is the lowest state found from 13 collinear starts. The list's distances and energies, per V, are from rougher runs with fewer k-points, on the structure relaxed from parallel spins. With the two compared states relaxed and with the full k-points, this state lies 12.7 meV per V below parallel spins. The list leaves out further states, from +15.1 up."]}}